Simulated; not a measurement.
{"series": "Ions by the loss of H from SiHₙ(NEt2), in the gas", "what_changes": "the number of H ligands, n", "about": "These values are gathered from the members' own records, and the series may have further members that aren't given here. A pair of members is compared in the methods that have both. The methods disagree on it if two put it in opposite orders, each by more than any stated margin, and it's otherwise too close to tell if one is within that margin. Signs are counted likewise. A percentage is null where the mean size is within the margin. Agreement between methods doesn't show that they're right.", "quantities": [{"quantity": "the threshold at 0 K of dissociative attachment, with the electron on what is lost, in eV", "methods_and_checks": ["A threshold is the least energy that an electron has to bring for the parts at rest, with no barrier or resonance calculated, and a negative one means that the step gives out energy. Single points in PySCF, in a triple-zeta basis with diffuse functions (quadruple zeta for CCSD(T)), on ωB97X-D3(BJ) structures, with a shared spin–orbit shift and, unless the value is vertical, zero-point energy. A member may never have been made. Each ion has the lowest form that any start reached. Other isomers weren't searched for, and may lie lower. Thresholds of attachment aren't checked against measurements."], "members": [{"member": "e⁻ + SiH(NEt2) → Si(NEt2) + H⁻", "ωB97M-V": 2.51, "PBE0-D3(BJ)": 2.47, "r²SCAN-D4": 2.39, "B2GP-PLYP-D3(BJ)": 2.62, "CCSD(T)": 2.51}, {"member": "e⁻ + SiH2(NEt2) → SiH(NEt2) + H⁻", "ωB97M-V": 1.27, "PBE0-D3(BJ)": 1.63, "r²SCAN-D4": 1.67, "B2GP-PLYP-D3(BJ)": 1.61, "CCSD(T)": 1.37}, {"member": "e⁻ + SiH3(NEt2) → SiH2(NEt2) + H⁻", "ωB97M-V": 3.03, "PBE0-D3(BJ)": 2.97, "r²SCAN-D4": 2.88, "B2GP-PLYP-D3(BJ)": 3.17, "CCSD(T)": 3.06}], "agreement": {"margin": 0.05, "all methods": {"on_each_member's_sign": {"agree": 3, "disagree": 0}, "on_each_pair's_order": {"agree": 3, "disagree": 0}}, "PBE0-D3(BJ) against ωB97M-V": {"on_each_member's_sign": {"agree": 3, "disagree": 0}, "on_each_pair's_order": {"agree": 3, "disagree": 0}, "mean_difference": 0.0867, "mean_absolute_difference_as_percent_of_the_mean_size": 6.8, "mean_absolute_difference_in_changes_between_members_as_percent_of_their_mean_size": 23.9}, "r²SCAN-D4 against ωB97M-V": {"on_each_member's_sign": {"agree": 3, "disagree": 0}, "on_each_pair's_order": {"agree": 3, "disagree": 0}, "mean_difference": 0.0433, "mean_absolute_difference_as_percent_of_the_mean_size": 9.8, "mean_absolute_difference_in_changes_between_members_as_percent_of_their_mean_size": 31.2}, "B2GP-PLYP-D3(BJ) against ωB97M-V": {"on_each_member's_sign": {"agree": 3, "disagree": 0}, "on_each_pair's_order": {"agree": 3, "disagree": 0}, "mean_difference": 0.197, "mean_absolute_difference_as_percent_of_the_mean_size": 8.7, "mean_absolute_difference_in_changes_between_members_as_percent_of_their_mean_size": 13.1}, "CCSD(T) against ωB97M-V": {"on_each_member's_sign": {"agree": 3, "disagree": 0}, "on_each_pair's_order": {"agree": 3, "disagree": 0}, "mean_difference": 0.0433, "mean_absolute_difference_as_percent_of_the_mean_size": 1.9, "mean_absolute_difference_in_changes_between_members_as_percent_of_their_mean_size": 5.7}}}, {"quantity": "the threshold at 0 K of dissociative ionisation, in eV", "methods_and_checks": ["A threshold is the least energy that an electron has to bring for the parts at rest, with no barrier or resonance calculated, and a negative one means that the step gives out energy. Single points in PySCF, in a triple-zeta basis with diffuse functions (quadruple zeta for CCSD(T)), on ωB97X-D3(BJ) structures, with a shared spin–orbit shift and, unless the value is vertical, zero-point energy. A member may never have been made. Each ion has the lowest form that any start reached. Other isomers weren't searched for, and may lie lower. The check that follows covers only the members that are marked as within it. On 16 measured thresholds of dissociative ionisation (of halomethanes, three hydrides and three carbonyls), ωB97M-V is off by a mean of 0.25 eV (2.1%), which passes the limit of 3% that was set beforehand, as do its trends."], "members": [{"member": "e⁻ + SiH(NEt2) → Si(NEt2)⁺ + H + 2 e⁻", "ωB97M-V": 9.16, "PBE0-D3(BJ)": 9.18, "r²SCAN-D4": 9.26, "B2GP-PLYP-D3(BJ)": 9.18, "CCSD(T)": 9.34}, {"member": "e⁻ + SiH2(NEt2) → SiH(NEt2)⁺ + H + 2 e⁻", "ωB97M-V": 9.89, "PBE0-D3(BJ)": 9.86, "r²SCAN-D4": 9.88, "B2GP-PLYP-D3(BJ)": 9.82, "CCSD(T)": 9.96}, {"member": "e⁻ + SiH3(NEt2) → SiH2(NEt2)⁺ + H + 2 e⁻", "ωB97M-V": 9.83, "PBE0-D3(BJ)": 9.77, "r²SCAN-D4": 9.8, "B2GP-PLYP-D3(BJ)": 9.72, "CCSD(T)": 9.86}], "agreement": {"margin": 0.05, "all methods": {"on_each_member's_sign": {"agree": 3, "disagree": 0}, "on_each_pair's_order": {"agree": 3, "disagree": 0}}, "PBE0-D3(BJ) against ωB97M-V": {"on_each_member's_sign": {"agree": 3, "disagree": 0}, "on_each_pair's_order": {"agree": 3, "disagree": 0}, "mean_difference": -0.0233, "mean_absolute_difference_as_percent_of_the_mean_size": 0.4, "mean_absolute_difference_in_changes_between_members_as_percent_of_their_mean_size": 11.0}, "r²SCAN-D4 against ωB97M-V": {"on_each_member's_sign": {"agree": 3, "disagree": 0}, "on_each_pair's_order": {"agree": 3, "disagree": 0}, "mean_difference": 0.02, "mean_absolute_difference_as_percent_of_the_mean_size": 0.5, "mean_absolute_difference_in_changes_between_members_as_percent_of_their_mean_size": 17.8}, "B2GP-PLYP-D3(BJ) against ωB97M-V": {"on_each_member's_sign": {"agree": 3, "disagree": 0}, "on_each_pair's_order": {"agree": 3, "disagree": 0}, "mean_difference": -0.0533, "mean_absolute_difference_as_percent_of_the_mean_size": 0.7, "mean_absolute_difference_in_changes_between_members_as_percent_of_their_mean_size": 17.8}, "CCSD(T) against ωB97M-V": {"on_each_member's_sign": {"agree": 3, "disagree": 0}, "on_each_pair's_order": {"agree": 3, "disagree": 0}, "mean_difference": 0.0933, "mean_absolute_difference_as_percent_of_the_mean_size": 1.0, "mean_absolute_difference_in_changes_between_members_as_percent_of_their_mean_size": 20.5}}}, {"quantity": "the threshold at 0 K of dissociative attachment, with the electron on what remains, in eV", "methods_and_checks": ["A threshold is the least energy that an electron has to bring for the parts at rest, with no barrier or resonance calculated, and a negative one means that the step gives out energy. Single points in PySCF, in a triple-zeta basis with diffuse functions (quadruple zeta for CCSD(T)), on ωB97X-D3(BJ) structures, with a shared spin–orbit shift and, unless the value is vertical, zero-point energy. A member may never have been made. Each ion has the lowest form that any start reached. Other isomers weren't searched for, and may lie lower. Thresholds of attachment aren't checked against measurements."], "members": [{"member": "e⁻ + SiH(NEt2) → Si(NEt2)⁻ + H", "note": "The singlet of Si(NEt2)⁻ lies too close to its triplet to be sure of its spin.", "ωB97M-V": 3.2, "PBE0-D3(BJ)": 2.81, "r²SCAN-D4": 2.77, "B2GP-PLYP-D3(BJ)": 3.06, "CCSD(T)": 3.08}, {"member": "e⁻ + SiH2(NEt2) → SiH(NEt2)⁻ + H", "ωB97M-V": 2.03, "PBE0-D3(BJ)": 2.01, "r²SCAN-D4": 2.06, "B2GP-PLYP-D3(BJ)": 2.1, "CCSD(T)": 2.02}, {"member": "e⁻ + SiH3(NEt2) → SiH2(NEt2)⁻ + H", "ωB97M-V": 2.61, "PBE0-D3(BJ)": 2.56, "r²SCAN-D4": 2.59, "B2GP-PLYP-D3(BJ)": 2.7, "CCSD(T)": 2.65}], "agreement": {"margin": 0.05, "all methods": {"on_each_member's_sign": {"agree": 3, "disagree": 0}, "on_each_pair's_order": {"agree": 3, "disagree": 0}}, "PBE0-D3(BJ) against ωB97M-V": {"on_each_member's_sign": {"agree": 3, "disagree": 0}, "on_each_pair's_order": {"agree": 3, "disagree": 0}, "mean_difference": -0.153, "mean_absolute_difference_as_percent_of_the_mean_size": 5.9, "mean_absolute_difference_in_changes_between_members_as_percent_of_their_mean_size": 31.6}, "r²SCAN-D4 against ωB97M-V": {"on_each_member's_sign": {"agree": 3, "disagree": 0}, "on_each_pair's_order": {"agree": 3, "disagree": 0}, "mean_difference": -0.14, "mean_absolute_difference_as_percent_of_the_mean_size": 6.1, "mean_absolute_difference_in_changes_between_members_as_percent_of_their_mean_size": 39.3}, "B2GP-PLYP-D3(BJ) against ωB97M-V": {"on_each_member's_sign": {"agree": 3, "disagree": 0}, "on_each_pair's_order": {"agree": 3, "disagree": 0}, "mean_difference": 0.00667, "mean_absolute_difference_as_percent_of_the_mean_size": 3.8, "mean_absolute_difference_in_changes_between_members_as_percent_of_their_mean_size": 19.7}, "CCSD(T) against ωB97M-V": {"on_each_member's_sign": {"agree": 3, "disagree": 0}, "on_each_pair's_order": {"agree": 3, "disagree": 0}, "mean_difference": -0.03, "mean_absolute_difference_as_percent_of_the_mean_size": 2.2, "mean_absolute_difference_in_changes_between_members_as_percent_of_their_mean_size": 13.7}}}]}